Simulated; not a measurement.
{"formula": "Pd5SnBi", "space_group": "P4/mmm", "property": "orbital make-up of the electronic states", "method": {"name": "r²SCAN, with Löwdin's projections of the states", "program": "our DFT code", "known_error": "In our tests on 61 crystals, our DFT code and VASP agreed within 0.05 eV on a centre and 1 point on a share nine times in ten, but another choice of orbitals often changes a share by 10 to 60% of itself, and typically moves a centre by 0.1 eV, or by 0.3 for an early metal's d and 0.7 for a metal's p."}, "notes": ["Our DFT code projects the states on free atoms' orbitals, made orthogonal by Löwdin's method, and our own script averages over energy, so counts and shares are approximate.", "A shell's centre is the mean energy of the middle 80% of its filled states, over all its element's atoms, and its marks are the means around their 10% and 90% points. Its count includes its share of the bonds, so a formally empty shell has one too.", "Energies are from the Fermi level, and states are counted down to −12 eV, or −17 for Sn 5s, Sn 5p, Bi 6s and Bi 6p. A shell may have gaps between its marks, so its centre is a mean and needn't be a level. Weight in a distant band can pull a mark far out, and the centre too.", "Densities of states are of both spins, and are converged to about 5%, except beside narrow peaks and in dips. Those at the Fermi level are averaged over about 0.1 eV, so beside a steep edge they take in its tail.", "The rest of the states lies in shells that aren't named, such as most elements' outer s, or in no orbital, as between the atoms. Most metals' empty p shells aren't projected on, so their neighbours' counts and shares take in part of that weight.", "These states are calculated without spin–orbit coupling, which would split Bi 6p and Sn 5p."], "values": {"filled_shells": {"Pd 4d": {"electrons_per_atom": 9.4, "centre_eV": -3.11, "lower_mark_eV": -4.9, "upper_mark_eV": -1.5}, "Sn 5s": {"electrons_per_atom": 1.4, "centre_eV": -8.17, "lower_mark_eV": -9.7, "upper_mark_eV": -1.5}, "Sn 5p": {"electrons_per_atom": 2.5, "centre_eV": -4.38, "lower_mark_eV": -6.0, "upper_mark_eV": -0.9}, "Bi 6s": {"electrons_per_atom": 1.7, "centre_eV": -11.7, "lower_mark_eV": -12.4, "upper_mark_eV": -5.7}, "Bi 6p": {"electrons_per_atom": 3.2, "centre_eV": -3.77, "lower_mark_eV": -5.7, "upper_mark_eV": -1.0}}, "states_at_the_fermi_level_per_eV_per_atom": 0.3, "mean_states_per_eV_per_atom_in_ranges_from_the_fermi_level": {"−1.5 to 0 eV": 0.56, "−0.3 to 0 eV": 0.3, "0 to 0.3 eV": 0.4, "0 to 1.5 eV": 0.42}, "shares_at_the_fermi_level_percent": {"Pd 4d": 49, "Sn 5p": 19, "Bi 6p": 12, "Bi 6s": 4, "Sn 5s": 3, "the rest": 13}, "states_at_the_fermi_level_per_eV_per_atom_of_its_element": {"Pd 4d": 0.2, "Sn 5s": 0.052, "Sn 5p": 0.4, "Bi 6s": 0.09, "Bi 6p": 0.24}}, "structure": {"cell": {"a": 4.024, "c": 7.786}, "sites": [["Pd", "1a", 0, 0, 0], ["Pd", "4i", 0, 0.5, 0.2531], ["Sn", "1c", 0.5, 0.5, 0], ["Bi", "1b", 0, 0, 0.5]], "relaxed_in": "r²SCAN", "starting_structure": "a calculated one from the Open Quantum Materials Database"}, "ground_state": {"method": "r²SCAN", "program": "our DFT code", "energy_above_hull_meV_per_atom": 34, "magnetic_order": "none"}, "notes_on_the_results": {"notes": ["Within 1.5 eV of the Fermi level the density of states, per eV and atom and averaged over about 0.1 eV, is highest (1.27) at the lower end of that range. Within 1.5 eV of the Fermi level it is lowest (0.22) at −0.50 eV."]}, "run_times": {"this_property": ["Our DFT code, r²SCAN single point with density of states (7 atoms, 405 k-points, 2,304-point k-mesh for the density of states): 41 s on 4 vCPUs (AMD EPYC)."]}}